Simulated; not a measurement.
{"formula": "Y2Ni4ZnGe3", "space_group": "P-4m2", "property": "electric field gradients and quadrupole couplings", "method": {"name": "r²SCAN", "program": "our DFT code", "known_error": "In our tests on 74 crystals, 83 quadrupole couplings of various elements lay typically 10% from the measured ones, and within 25% four times in five, though small ones can be far off."}, "notes": ["The gradients are for atoms at rest. Vzz is the tensor's principal value of largest size. A coupling is the size of eQVzz/h, for the isotope's tabulated quadrupole moment Q (Stone, IAEA, INDC(NDS)-0833, 2021). A site's number counts its element's sites in the structure's order."], "caution": "Some of these results are doubtful; see the notes after them.", "values": {"sites": {"Y": {"Vzz_1e21_V_per_m2": 2.37, "asymmetry": 0.64}, "Ni1": {"Vzz_1e21_V_per_m2": -0.35, "asymmetry": 0.0, "isotope": "61Ni", "quadrupole_coupling_size_MHz": 1.36, "highest_NQR_line_MHz": 0.682}, "Ni2": {"Vzz_1e21_V_per_m2": null}, "Ni3": {"Vzz_1e21_V_per_m2": -1.88, "asymmetry": 0.81, "isotope": "61Ni", "quadrupole_coupling_size_MHz": 7.35, "highest_NQR_line_MHz": 4.06}, "Zn": {"Vzz_1e21_V_per_m2": -1.28, "asymmetry": 0.0, "Vzz_axis": "along c", "isotope": "67Zn", "quadrupole_coupling_size_MHz": 3.77, "highest_NQR_line_MHz": 1.13}, "Ge1": {"Vzz_1e21_V_per_m2": -2.56, "asymmetry": 0.0, "isotope": "73Ge", "quadrupole_coupling_size_MHz": 12.1, "highest_NQR_line_MHz": 2.02}, "Ge2": {"Vzz_1e21_V_per_m2": 0.8, "asymmetry": 0.63, "isotope": "73Ge", "quadrupole_coupling_size_MHz": 3.81, "highest_NQR_line_MHz": 0.614}}}, "structure": {"cell": {"a": 4.027, "c": 9.683}, "sites": [["Y", "2g", 0, 0.5, 0.2496], ["Ni", "1a", 0, 0, 0], ["Ni", "1b", 0.5, 0.5, 0], ["Ni", "2g", 0, 0.5, 0.6314], ["Zn", "1c", 0.5, 0.5, 0.5], ["Ge", "1d", 0, 0, 0.5], ["Ge", "2g", 0, 0.5, 0.8698]], "relaxed_in": "r²SCAN", "starting_structure": "a calculated one from the Alexandria database"}, "ground_state": {"method": "r²SCAN", "program": "our DFT code", "energy_above_hull_meV_per_atom": 0, "magnetic_order": "none"}, "notes_on_the_results": {"notes": ["In 10²¹ V/m², Vzz comes out as +0.41 (asymmetry 0.00) at Ni2. That isn't given as a value, since it changes much with the k-points.", "The gradient at Ni1 and Ni3 is less sure than the known error says. In our repeats of gradients over 0.3 × 10²¹ V/m² that passed our other checks, our DFT code's and VASP's sizes differed by over a quarter at 17 of 48 sites of Ni and 12 of 44 of Ir, against 4% of all others.", "At Y, Ni1, Ni3, Ge1 and Ge2, a coarser mesh of k-points may change the gradient by up to a quarter, or by 0.04 × 10²¹ V/m² where it is small.", "Where the asymmetry is near 1, Vzz's sign and axis say little."]}, "run_times": {"this_property": ["Our DFT code, r²SCAN single point with electric field gradients (10 atoms, 2,400 k-points): 44 s on 16 vCPUs (AMD EPYC).", "Our DFT code, r²SCAN single point with electric field gradients (10 atoms, 1,210 k-points): 1.7 min on 4 vCPUs (AMD EPYC).", "Together these used 18 vCPU-minutes."]}}